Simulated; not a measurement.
{"formula": "LaAu3Si", "space_group": "I4mm", "property": "surface energy and work function", "of": {"face": "(1 0 1)", "terminations": ["half a plane of La, with Au at 0.99 Å beneath it as cut", "half a plane of La, with Au at 1.08 Å beneath it as cut"]}, "method": {"name": "r²SCAN on a slab", "program": "dft", "known_error": "In our r²SCAN tests, work functions were 0.2 eV too low on average and up to 0.7 (37 faces of 16 crystals), and five elements' mean surface energies within 21% of measurement; compounds' are untested."}, "notes": ["The surface stress is rough: in our test on one face of a metal, it went from 0.8 to 1.9 N/m with the mesh and the thickness.", "The cut leaves half of one plane on each side, and a face that ends in a whole plane can have very different values.", "The cut breaks 23.7 La–Au (3.33 to 3.51 Å), 11.8 Au–Au (2.85 to 3.20 Å), 7.9 La–Si (3.50 Å) and 3.9 Au–Si (2.48 Å) bonds per nm², for the two new faces together.", "The slab's two sides differ, so its energy and stress are their means, and any pair of numbers is in the order of the terminations.", "The slab is bare and stoichiometric. A learned potential (PET-OMat) chose its cut and starting positions, from which r²SCAN relaxed it, with its middle held. A reconstruction may have been missed, and no other thickness was tried.", "The values leave out spin–orbit coupling."], "values": {"mean_surface_energy_J_per_m2": 1.07, "work_function_eV": [3.2, 3.44], "mean_tensile_surface_stress_averaged_over_directions_N_per_m": 1.0, "outer_atoms_move_out_from_slab_middle_A": [{"La": -0.35}, {"La": -0.45}]}, "structure": {"cell": {"a": 4.522, "c": 10.258}, "sites": [["La", "2a", 0, 0, 0], ["Au", "2a", 0, 0, 0.4076], ["Au", "4b", 0, 0.5, 0.2385], ["Si", "2a", 0, 0, 0.6395]], "relaxed_in": "r²SCAN", "starting_structure": "a calculated one from the Alexandria database", "slab": {"atoms": 40, "thickness_A": 16.6, "surface_cell": {"a": 4.52, "b": 11.21, "gamma": 90.0}}}, "ground_state": {"method": "r²SCAN", "program": "dft", "energy_above_hull_meV_per_atom": 2, "magnetic_order": "none"}, "notes_on_the_results": {"notes": ["Another cut of this face gives 1.05 J/m², as the mean of its two sides."]}, "run_times": {"this_property": ["The learned potential PET-OMat, first guess at the structure, which DFT may not use (5 atoms): 10 s on 4 vCPUs (AMD EPYC).", "The learned potential PET-OMat, screening and relaxations of candidate slabs, 3 runs (at most 112 atoms): from 30 s (1 face) to 3.1 min (12 faces) on 16 vCPUs, summing to 4.2 min.", "r²SCAN relaxation in a fixed cell, 4 runs (cell with vacuum): from 15 s (15 atoms, 64 k-points, 5 steps) to 3.9 min (40 atoms, 32 k-points, 9 steps) on 16 vCPUs (Intel Xeon), summing to 6.9 min.", "r²SCAN single point, 4 runs: from 55 s (10 atoms, 960 k-points) to 2.4 min (40 atoms, 60 k-points, cell with vacuum) on 16 vCPUs (Intel Xeon), summing to 5.7 min.", "r²SCAN single point, 4 runs: from 60 s (15 atoms, 144 k-points, cell with vacuum) to 2.0 min (5 atoms, 1,944 k-points) on 4 vCPUs (Intel Xeon), summing to 5.2 min.", "Together these used 4.8 vCPU-hours.", "These runs were for 4 cuts of its faces together."]}}